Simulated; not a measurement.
{"formula": "Nd3S2Br5", "space_group": "Pnma", "property": "relaxed structure and formation energy", "method": {"name": "r²SCAN+rVV10", "program": "our DFT code", "known_error": "On compounds with a large volume per atom in our tests, it missed measured formation enthalpies by 0.06 eV per atom and volumes by 1.7% on average. Its competing phases and elements may have used any of our builds. Put on one zero, their energies agreed within 0.13 meV per atom in nine of ten, but about one magnetic run in fifty ended in another state."}, "notes": ["A learned potential took the relaxation's first steps, and DFT finished it. No distortion of lower symmetry was looked for, except any that an order of spins or orbitals brings, so the crystal may be unstable against one.", "The hull is built from a list of measured and predicted phases of these elements, in the same method. Most of those were relaxed by a learned potential and then loosely by DFT, which in a few left the potential's cell as it was.", "A label such as Nd1 counts that element's sites, in the structure's order.", "Our list of phases has no other structure of this formula, so none was compared.", "Nd is calculated as trivalent, with its 4f electrons held in the core, so their moment and levels are left out. Its PAW file is pslibrary's, regenerated with an added f projector that was set by agreement with VASP.", "Holding 4f in the core leaves false steps in formation energy from one lanthanide to the next. The energy above the hull mostly cancels these steps. A frozen 4f shell overstates the lanthanides' contraction. In our r²SCAN tests against measured cells, insulators' volumes were typically 2% too large with Pr or Nd and 1 to 2% too small with Dy to Tm, against 0.5% too large with Y, La or Lu.", "The gap in r²SCAN+rVV10 is usually too narrow, but the 4f levels that are left out, above all Pr's and Tb's, can really lie inside a wide gap, and make the real one narrower still."], "structure": {"cell": {"a": 7.217, "b": 22.469, "c": 6.832}, "sites": [["Nd", "4c", 0.046, 0.25, 0.0556], ["Nd", "8d", 0.1202, 0.1028, 0.4457], ["S", "8d", 0.1667, 0.6741, 0.694], ["Br", "4c", 0.1685, 0.25, 0.6332], ["Br", "8d", 0.0191, 0.6192, 0.1482], ["Br", "8d", 0.182, 0.5197, 0.6641]], "relaxed_in": "r²SCAN+rVV10", "before_relaxation": {"source": "a calculated one from the Materials Project", "space_group": "Pnma", "cell": {"a": 7.256, "b": 22.787, "c": 6.927}, "sites": [["Nd", "4c", 0.0472, 0.25, 0.0568], ["Nd", "8d", 0.1198, 0.1037, 0.445], ["S", "8d", 0.1662, 0.6745, 0.6982], ["Br", "4c", 0.1704, 0.25, 0.6354], ["Br", "8d", 0.0211, 0.6199, 0.1514], ["Br", "8d", 0.1781, 0.5211, 0.6666]]}}, "values": {"formation_energy_eV_per_atom": -2.266, "energy_above_hull_meV_per_atom": 0, "band_gap_eV": 3.29, "gap_is_direct": false, "least_direct_gap_eV": 3.32, "density_g_per_cm3": 5.37, "volume_Å3_per_atom": 27.7, "magnetic_order_without_4f_moments": "none", "dimensions_of_bonding": 3, "is_polar": false, "nearest_neighbours_Å": {"Nd–S": 2.79, "Nd–Br": 2.97}, "neighbours": {"Nd1": "4 S (2 at 2.85 and 2 at 2.86 Å) and 4 Br (1 at 3.01, 1 at 3.02 and 2 at 3.29 Å) [1 more Br at 4.04 Å]", "Nd2": "2 S at 2.79 and 2.81 Å and 6 Br (5 at 2.97 to 3.16 and 1 at 3.56 Å) [1 more Br at 4.20 Å]", "S": "4 Nd at 2.79 to 2.86 Å", "Br1": "4 Nd (1 at 3.01, 1 at 3.02 and 2 at 3.56 Å, the nearest two 132° apart)", "Br2": "3 Nd (2 at 2.97 and 1 at 3.29 Å)", "Br3": "3 Nd (1 at 2.97, 1 at 3.04 and 1 at 3.16 Å)"}, "lowest_mixture_of_other_formulas": [{"formula": "Nd4S3Br6", "space_group": "C2/c", "share_of_atoms": 0.867, "formation_energy_eV_per_atom": -2.278, "structure_is_from": "the Materials Project"}, {"formula": "NdBr3", "space_group": "Cmcm", "share_of_atoms": 0.133, "formation_energy_eV_per_atom": -2.178, "structure_is_from": "the Materials Project"}], "energy_above_that_mixture_meV_per_atom": -1}, "notes_on_the_results": {"notes": ["Through its 4 S and 4 Br, Nd1 shares faces with 2 Nd, edges with 6 Nd, and corners with 4 Nd. Through its 2 S and 6 Br, Nd2 shares a face with 1 Nd, edges with 5 Nd, and corners with 6 Nd.", "The formation energy is relative to double hcp Nd, orthorhombic S₈ and solid Br₂.", "The relaxed crystal is itself among the listed phases, one from the Materials Project, and the Materials Project or the COD lists a sample in its space group.", "No moments survive from a start with parallel spins.", "The band gap is indirect, from a point near k = (0, 0, 0.3) to a point near k = (0.25, 0, 0). The least direct gap lies at a point near k = (0, 0, 0.43). Here k is in the reciprocal axes of the conventional cell."]}, "run_times": {"relaxation_and_ground_state": ["The learned potential PET-OMat, first guess at the structure, which DFT may not use (40 atoms): 11 s on 4 vCPUs (AMD EPYC).", "Our DFT code, r²SCAN+rVV10 single point, 2 runs (40 atoms): 57 s (40 k-points) and 72 s (12 k-points, spin-polarised) on 4 vCPUs (Intel Xeon).", "Our DFT code, r²SCAN+rVV10 relaxation (40 atoms, 12 k-points, 6 steps): 25 s on 16 vCPUs (Intel Xeon).", "Our DFT code, r²SCAN+rVV10 single point with band energies, 3 runs (40 atoms, 12 k-points): from 23 s (bands at 16 k-points) to 41 s (bands at 49 k-points) on 16 vCPUs, summing to 99 s.", "Together these used 42 vCPU-minutes."]}}